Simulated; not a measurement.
{"material": "amorphous SiO₂/largely crystalline HfO₂ with an oxide layer of 75% Sc and 25% C", "family": "dipole layers between amorphous silica and largely crystalline hafnia", "design": {"dopant": "Sc", "codopant": "C", "share": 25}, "added_cations_1e14_per_cm2": {"C": 1.81, "Sc": 5.44}, "method": "Learned potentials made this structure. NEP89 quenched the two films, and PET-MAD relaxed them, and then, with every mass set to 25 u, melted the middle of the stack at 5000 K, held it at 3200 K for 4.5 ps, cooled it to 1400 K in 9 ps and then to 100 K, and relaxed it. r²SCAN at 500 eV (PAW, Γ point, dipole correction) then relaxed it for up to 12 steps, towards 0.12 eV/Å. Atoms tagged 0 stayed where the potentials put them, and those tagged 2 moved as one body. The undoped stacks' and crystalline oxides' values were calculated beforehand in the DFT code, with the same PAW files. A threshold shift is the vacuum step of a blank, which is the same stack with a layer of HfO₂, less this stack's. In trials with C alone, no chain of bonds joined the silica to the hafnia in 12 of 16 cells. The shift of such a cell is that of two separate faces with the oxide between them, and not of a bonded gate stack. About half of the carbon was free CO₂.", "check_against_measurements": "This method missed its check: for six elements, differences between mean shifts were 0.32 V off, where 0.25 was allowed and predicting no change gives 0.44. That supports a large change's direction, and not its size. The other quantities are unchecked. No measured shift was compared for C. Measured with Sc alone, in other stacks: −0.05 V for a whole film of its oxide, with fixed charge taken out (Adachi et al., ECS Transactions 11(4), 157, 2007).", "limits": "There is no silicon channel, gate metal or fixed charge, and the layer was put at the interface by hand. The potentials have no explicit long-range electrostatics. PET-MAD's energies favour large dipoles more than r²SCAN's do, so it probably exaggerates differences between layers. The slab's free faces can set its gap. The melt's height is fixed by an assumed volume for each oxide, which the added thickness mostly repeats.", "note": "This is one small glass. Its step scatters from glass to glass by 0.6 to 1.2 V, depending on the layer, so only the mean of many is a prediction. A state's shares are as the DFT code divides it among the atoms, and another division would give other shares.", "zero_of_the_shifts": "The blank only adds HfO₂ to HfO₂, which should shift nothing, yet its vacuum step lies 0.26 ± 0.05 V from that of the stack with no layer, for an unknown cause. So the zero of these shifts is unsure by about that much, and those from the blank were mostly more negative than the measured ones. This layer's mean shift is negative from the blank and positive from the stack with no layer, so the calculation doesn't show which way it moves a threshold.", "threshold_shift_of_all_cells_V": {"mean": -0.112, "standard_error": 0.085, "cells": 128, "mean_from_the_stack_with_no_layer": 0.152}, "r2SCAN": {"vacuum_step_hafnia_less_silica_eV": 0.194, "slab_gap_eV": 3.231, "highest_filled_state_shares": {"O": 0.95, "Si": 0.0, "Hf": 0.05, "Sc": 0.0, "C": 0.0}, "lowest_empty_state_shares": {"O": 0.17, "Si": 0.02, "Hf": 0.0, "Sc": 0.81, "C": 0.0}, "threshold_shift_V": -1.811, "largest_force_left_eV_per_angstrom": 0.098, "dopants": {"C": {"effective_coordination_number": 2.92, "oxygen_bond_angstrom": 1.277, "share_of_its_oxygens_on_Si": 0.17, "share_of_its_oxygens_on_Hf": 0.33}, "Sc": {"effective_coordination_number": 4.73, "oxygen_bond_angstrom": 2.053, "share_of_its_oxygens_on_Si": 0.46, "share_of_its_oxygens_on_Hf": 0.5}}, "Si_O_Si_bridges": 42, "oxygens_on_one_Si": 12, "O_O_bonds": 0}, "structure_from_the_learned_potentials": {"cell_angstrom": [10.5, 10.5, 29.0], "elements": "O O O O Si O Si O O O O O Si O O Si Si Si O Si Si O O O Si O Si O O Si O O O Si O O O O O Si Si O O Si O O O O O Si Si O O O O O O Si Si O Si O O O Si Si O O Si O O Si O O Hf Hf O O O O O O O O O Hf Hf O Hf O Hf Hf Hf Hf O O Hf O Hf O O O O O O O O Hf Hf O Hf Hf Hf O O O Hf O O O O O O Hf O Hf O O O O O O Hf Hf O O O Hf O O O O Hf Hf O O O Sc O O Sc Sc O O O O O Sc Sc C O O C Sc O", "tags": "101100001101111010111001000011101101111100010001011101000000111001010010112112121122211212111222212212111212222211222221211211111212212111122212111111111111111111111", "positions_angstrom": [[4.979, 7.242, 10.282], [8.443, 6.073, 7.791], [7.735, 3.01, 14.826], [7.423, 0.352, 13.082], [9.724, 2.888, 8.273], [2.887, 0.908, 7.977], [4.263, 3.494, 6.945], [10.034, 6.24, 5.782], [0.952, 9.431, 9.979], [1.939, 8.89, 12.397], [4.219, 4.968, 6.278], [9.567, 2.871, 12.013], [3.381, 1.886, 9.236], [7.955, 5.347, 10.387], [10.358, 3.701, 14.344], [7.697, 0.242, 5.802], [1.23, 9.948, 13.447], [8.454, 5.959, 6.158], [9.632, 2.25, 16.386], [2.647, 3.819, 11.229], [5.97, 10.189, 13.274], [3.634, 6.554, 8.14], [2.22, 6.694, 5.976], [6.302, 2.709, 11.807], [1.938, 1.7, 6.891], [7.77, 4.581, 5.568], [6.352, 8.117, 6.062], [4.83, 7.526, 5.918], [9.864, 6.702, 10.192], [4.869, 2.029, 11.827], [8.092, 7.39, 12.34], [3.028, 2.708, 6.189], [8.918, 8.916, 9.045], [9.069, 5.624, 9.195], [8.655, 2.882, 7.085], [9.425, 1.834, 9.458], [5.64, 9.018, 12.18], [3.706, 3.118, 12.201], [2.118, 2.521, 10.218], [9.188, 3.492, 15.51], [7.491, 9.409, 8.446], [9.236, 10.458, 5.359], [0.541, 7.594, 7.876], [2.241, 8.792, 10.824], [6.641, 9.567, 5.33], [3.904, 3.24, 8.537], [10.012, 4.357, 8.907], [6.416, 9.56, 9.718], [6.643, 8.289, 7.645], [3.619, 6.492, 9.764], [8.797, 6.335, 11.417], [3.689, 9.446, 10.422], [7.672, 0.173, 7.437], [2.314, 7.264, 10.331], [0.144, 10.117, 7.644], [0.609, 8.67, 5.475], [5.844, 3.1, 6.774], [0.024, 8.908, 8.724], [0.727, 7.261, 6.276], [7.322, 1.73, 5.25], [10.381, 4.04, 12.791], [2.238, 10.459, 14.559], [3.344, 5.006, 10.401], [1.306, 0.767, 5.719], [0.179, 10.134, 6.013], [5.238, 8.843, 10.62], [0.671, 2.4, 7.692], [9.555, 5.457, 12.644], [3.73, 6.478, 6.542], [7.495, 7.1, 5.516], [4.469, 1.436, 10.325], [7.357, 3.101, 6.157], [7.715, 8.938, 19.89], [2.321, 8.963, 19.839], [7.488, 7.187, 23.322], [1.179, 3.74, 19.665], [10.237, 3.825, 18.254], [8.636, 1.937, 23.749], [4.001, 8.639, 16.352], [8.962, 3.689, 21.937], [7.638, 7.693, 17.698], [7.997, 0.218, 18.038], [3.386, 5.434, 23.747], [0.988, 3.684, 21.744], [0.949, 8.937, 23.702], [1.355, 0.218, 19.663], [9.174, 1.894, 18.346], [8.637, 8.935, 23.75], [6.534, 3.645, 19.57], [6.237, 3.689, 21.737], [5.994, 8.439, 16.489], [3.757, 2.129, 18.302], [1.181, 7.19, 19.637], [7.488, 3.687, 23.323], [3.392, 8.941, 23.746], [6.196, 8.939, 23.691], [4.828, 8.939, 22.216], [10.319, 5.502, 20.074], [10.08, 8.938, 22.227], [3.391, 1.938, 23.746], [7.608, 5.474, 19.438], [3.707, 3.687, 21.929], [10.234, 7.172, 18.113], [2.369, 5.427, 20.038], [2.584, 7.069, 18.149], [3.712, 7.188, 21.937], [5.18, 7.078, 18.034], [4.827, 1.939, 22.216], [7.491, 0.186, 23.323], [0.947, 1.939, 23.704], [10.079, 1.938, 22.228], [2.241, 3.686, 23.326], [6.572, 0.106, 19.564], [10.458, 9.029, 14.085], [8.96, 7.19, 21.931], [6.191, 5.438, 23.694], [2.241, 7.187, 23.327], [6.238, 7.186, 21.735], [0.99, 7.19, 21.743], [5.103, 1.857, 19.837], [3.711, 0.19, 21.93], [10.34, 8.906, 20.071], [2.942, 0.268, 17.897], [2.246, 0.187, 23.328], [5.294, 4.797, 15.412], [6.5, 7.281, 19.581], [8.945, 5.074, 16.016], [10.361, 2.004, 20.103], [5.628, 9.884, 17.864], [0.943, 5.442, 23.695], [4.823, 0.857, 12.958], [8.634, 5.44, 23.746], [4.825, 5.437, 22.218], [3.753, 5.49, 18.568], [6.195, 1.94, 23.69], [5.118, 8.886, 20.106], [2.605, 3.813, 18.066], [9.153, 5.483, 18.137], [7.64, 1.946, 19.861], [8.964, 0.187, 21.937], [0.99, 0.186, 21.747], [6.239, 0.187, 21.737], [9.199, 9.052, 18.349], [10.075, 5.441, 22.222], [5.119, 5.457, 20.103], [6.695, 5.214, 13.709], [5.716, 9.745, 14.822], [8.255, 6.556, 14.14], [6.337, 6.774, 15.172], [10.08, 9.321, 16.28], [3.764, 8.817, 18.431], [3.744, 0.006, 15.793], [1.314, 4.201, 12.053], [8.575, 8.324, 15.016], [7.598, 3.361, 17.765], [0.568, 0.562, 12.485], [4.675, 1.794, 16.431], [7.776, 2.233, 12.926], [0.207, 1.575, 10.892], [9.714, 8.923, 15.174], [2.361, 1.984, 19.815], [10.494, 0.246, 18.259], [6.052, 5.553, 14.746], [6.132, 3.146, 16.336], [5.131, 3.839, 18.068]]}, "structure_after_r2SCAN": {"cell_angstrom": [10.5, 10.5, 29.0], "elements": "O O O O Si O Si O O O O O Si O O Si Si Si O Si Si O O O Si O Si O O Si O O O Si O O O O O Si Si O O Si O O O O O Si Si O O O O O O Si Si O Si O O O Si Si O O Si O O Si O O Hf Hf O O O O O O O O O Hf Hf O Hf O Hf Hf Hf Hf O O Hf O Hf O O O O O O O O Hf Hf O Hf Hf Hf O O O Hf O O O O O O Hf O Hf O O O O O O Hf Hf O O O Hf O O O O Hf Hf O O O Sc O O Sc Sc O O O O O Sc Sc C O O C Sc O", "tags": "101100001101111010111001000011101101111100010001011101000000111001010010112112121122211212111222212212111212222211222221211211111212212111122212111111111111111111111", "positions_angstrom": [[5.036, 7.29, 10.247], [8.443, 6.073, 7.791], [7.88, 3.216, 14.608], [7.544, 0.516, 12.832], [9.724, 2.888, 8.273], [2.887, 0.908, 7.977], [4.263, 3.494, 6.945], [10.034, 6.24, 5.782], [0.981, 9.412, 9.949], [1.981, 8.932, 12.361], [4.219, 4.968, 6.278], [9.668, 3.036, 11.912], [3.386, 1.888, 9.23], [8.006, 5.456, 10.4], [10.547, 3.854, 14.238], [7.697, 0.242, 5.802], [1.284, 10.019, 13.384], [8.454, 5.959, 6.158], [9.747, 2.407, 16.189], [2.722, 3.874, 11.182], [6.133, 10.307, 13.142], [3.634, 6.554, 8.14], [2.22, 6.694, 5.976], [6.31, 2.858, 11.647], [1.938, 1.7, 6.891], [7.77, 4.581, 5.568], [6.352, 8.117, 6.062], [4.83, 7.526, 5.918], [9.944, 6.748, 10.11], [4.923, 2.102, 11.756], [8.257, 7.581, 12.272], [3.028, 2.708, 6.189], [8.916, 8.911, 9.032], [9.1, 5.648, 9.187], [8.655, 2.882, 7.085], [9.417, 1.835, 9.446], [5.71, 9.097, 12.124], [3.725, 3.13, 12.176], [2.148, 2.568, 10.197], [9.316, 3.671, 15.344], [7.491, 9.409, 8.446], [9.236, 10.458, 5.359], [0.541, 7.594, 7.876], [2.271, 8.797, 10.798], [6.641, 9.567, 5.33], [3.904, 3.24, 8.537], [10.012, 4.357, 8.907], [6.416, 9.624, 9.681], [6.643, 8.289, 7.645], [3.682, 6.518, 9.759], [8.888, 6.473, 11.371], [3.708, 9.464, 10.379], [7.672, 0.173, 7.437], [2.373, 7.259, 10.349], [0.144, 10.117, 7.644], [0.609, 8.67, 5.475], [5.844, 3.1, 6.774], [0.024, 8.908, 8.724], [0.727, 7.261, 6.276], [7.322, 1.73, 5.25], [10.492, 4.194, 12.697], [2.293, 10.543, 14.472], [3.488, 5.022, 10.369], [1.306, 0.767, 5.719], [0.179, 10.134, 6.013], [5.263, 8.889, 10.59], [0.671, 2.4, 7.692], [9.662, 5.6, 12.573], [3.73, 6.478, 6.542], [7.495, 7.1, 5.516], [4.485, 1.44, 10.297], [7.357, 3.101, 6.157], [7.876, 9.138, 19.684], [2.498, 9.174, 19.62], [7.661, 7.402, 23.094], [1.331, 3.952, 19.427], [10.374, 4.049, 18.013], [8.809, 2.152, 23.521], [4.187, 8.822, 16.136], [9.135, 3.903, 21.708], [7.817, 7.835, 17.526], [8.154, 0.419, 17.845], [3.559, 5.648, 23.519], [1.161, 3.899, 21.516], [1.122, 9.151, 23.474], [1.532, 0.428, 19.446], [9.322, 2.093, 18.152], [8.81, 9.15, 23.522], [6.682, 3.848, 19.347], [6.41, 3.904, 21.509], [6.193, 8.601, 16.315], [3.904, 2.346, 18.07], [1.358, 7.41, 19.413], [7.661, 3.902, 23.095], [3.565, 9.155, 23.518], [6.368, 9.153, 23.463], [5.001, 9.154, 21.988], [10.478, 5.726, 19.829], [10.252, 9.152, 21.999], [3.564, 2.152, 23.518], [7.772, 5.659, 19.241], [3.88, 3.902, 21.701], [10.416, 7.404, 17.881], [2.53, 5.638, 19.811], [2.75, 7.279, 17.923], [3.885, 7.402, 21.708], [5.346, 7.272, 17.827], [5.0, 2.154, 21.988], [7.664, 0.401, 23.095], [1.12, 2.153, 23.476], [10.252, 2.153, 22.0], [2.414, 3.9, 23.098], [6.729, 0.307, 19.352], [10.461, 9.107, 13.935], [9.133, 7.405, 21.703], [6.364, 5.653, 23.466], [2.414, 7.402, 23.099], [6.411, 7.4, 21.507], [1.163, 7.405, 21.515], [5.267, 2.067, 19.58], [3.884, 0.405, 21.702], [10.519, 9.114, 19.859], [3.119, 0.466, 17.667], [2.419, 0.402, 23.1], [5.378, 4.932, 15.087], [6.658, 7.47, 19.386], [9.061, 5.276, 15.79], [10.534, 2.233, 19.871], [5.804, 10.064, 17.646], [1.116, 5.656, 23.467], [4.948, 0.952, 12.894], [8.806, 5.655, 23.518], [4.998, 5.652, 21.99], [3.904, 5.696, 18.346], [6.368, 2.155, 23.462], [5.287, 9.091, 19.878], [2.746, 4.027, 17.83], [9.313, 5.729, 17.963], [7.801, 2.166, 19.656], [9.137, 0.402, 21.709], [1.163, 0.401, 21.519], [6.412, 0.401, 21.509], [9.355, 9.26, 18.179], [10.248, 5.655, 21.994], [5.282, 5.66, 19.871], [6.843, 5.42, 13.457], [5.953, 9.914, 14.689], [8.388, 6.712, 14.091], [6.448, 6.905, 14.985], [10.12, 9.574, 16.093], [3.933, 9.011, 18.215], [3.9, 0.179, 15.62], [1.412, 4.37, 11.951], [8.555, 8.545, 14.917], [7.727, 3.545, 17.532], [0.656, 0.646, 12.409], [4.84, 1.983, 16.205], [7.832, 2.422, 12.737], [0.25, 1.655, 10.858], [9.715, 9.112, 15.031], [2.531, 2.202, 19.581], [10.652, 0.449, 18.063], [6.161, 5.713, 14.487], [6.26, 3.35, 16.126], [5.272, 4.054, 17.824]]}, "run_times": ["melt and quench of 2 cells with the learned potential PET-MAD, 64 runs (165 atoms): 2,082 to 5,912 s each on 4 vCPUs (AMD EPYC, Intel Xeon).", "r²SCAN relaxation, 128 runs (165 atoms): 123 to 1,053 s each on 16 vCPUs (AMD EPYC, Intel Xeon).", "HSE06 single point, 4 runs (165 atoms): 531 to 640 s each on 16 vCPUs (AMD EPYC, Intel Xeon)."]}